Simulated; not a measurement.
{"formula": "C24H20N4", "space_group": "I-42m", "property": "Bader charges", "method": {"name": "r²SCAN+rVV10, with Bader's analysis of the density", "program": "our DFT code", "known_error": "In our tests on over 100 crystals, our DFT code's and VASP's mean charges of an element differed by 0.01 e in the median, and by about 0.3 e at most, in perchlorates, where our DFT code's match a calculation with all the electrons."}, "notes": ["Sites are numbered by element in the order of the structure's list, and are given only where an element's atoms differ by 0.05 e or more.", "A Bader charge is not an oxidation state: in a salt it's usually smaller, and in an alloy it also counts how the atoms share the space.", "Our own script averages the atoms' charges, and gives any maximum of the density on a bond between two like atoms of a non-metal or metalloid to those atoms.", "The remaining notes are on the crystal's structure and ground state.", "In a crystal of molecules, the gap in r²SCAN+rVV10 was typically 35 to 45% narrower than by G₀W₀ in our tests."], "structure": {"cell": {"a": 7.122, "c": 17.276}, "sites": [["C", "8f", 0.2462, 0, 0], ["C", "8i", 0.0699, 0.0699, 0.3963], ["C", "8i", 0.0707, 0.0707, 0.1159], ["C", "8i", 0.071, 0.071, 0.2561], ["C", "8i", 0.1391, 0.1391, 0.3278], ["C", "8i", 0.1393, 0.1393, 0.1846], ["H", "8i", 0.1223, 0.1223, 0.4511], ["H", "8i", 0.2469, 0.2469, 0.1835], ["H", "8i", 0.2469, 0.2469, 0.3273], ["H", "16j", 0.0722, 0.336, 0.9582], ["N", "8i", 0.1408, 0.1408, 0.0439]], "relaxed_in": "r²SCAN+rVV10", "starting_structure": "a measured one from the Crystallography Open Database"}, "values": {"mean_charges_e": {"C": 0.14, "H": 0.05, "N": -1.13}, "charges_of_unlike_sites_e": {"C1": 0.68, "C2": -0.04, "C3": 0.34, "C4": -0.03, "C5": -0.05, "C6": -0.03}, "mean_basin_volumes_Å3": {"C": 10.0, "H": 6.3, "N": 11.8}}, "ground_state": {"method": "r²SCAN+rVV10", "program": "our DFT code", "energy_above_hull_meV_per_atom": 202, "magnetic_order": "none"}, "notes_on_the_results": {"notes": ["The basins leave out 6% of the cell, where the density is under 0.001 electrons per bohr³."]}, "run_times": {"this_property": ["Our DFT code, r²SCAN+rVV10 single point with Bader charges (48 atoms, 147 k-points): 24 s on 16 vCPUs (AMD EPYC)."]}}